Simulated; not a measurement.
{"formula": "TlCl", "space_group": "Fm-3m", "property": "large polarons", "method": {"name": "r²SCAN+rVV10, by Fröhlich's model and Feynman's solution of it, from the band masses, the Born charges and the vibrations at Γ, with the response to a field in r²SCAN", "program": "dft", "known_error": "In our tests on six simple semiconductors and halides, the electrons' coupling lay within 20% of the value that follows from measurements in five (listed by Devreese, arXiv:cond-mat/0004497) and was half of it in CuCl (whose measured phonon we took from memory), and holes, edges of d or f bands and compounds of Pb, Bi or Po weren't tested."}, "notes": ["Spin–orbit coupling is left out. Where an edge is made of the levels of Tl, other than s levels, it can change that carrier's mass severalfold, and the other values change with the mass.", "Masses are in electron masses, at the polar phonons' energy from each band edge, and α is the Fröhlich coupling. The model leaves out short-range forces, which can trap a carrier whatever its α.", "The remaining notes are on the crystal's structure and ground state.", "A real form can lie above another if it is made at high pressure or temperature. DFT can also misrank two forms, as r²SCAN puts rutile above anatase, and hcp Co above bcc.", "Without spin–orbit coupling, the gap in r²SCAN+rVV10 of a halide of Tl or Pb is typically about 10% too narrow.", "With spin–orbit coupling a gap in r²SCAN+rVV10 is usually too narrow, so it needn't be nearer the real one than the gap without."], "values": {"electron_frohlich_coupling": 2.63, "electron_polaron_binding_meV": 57, "electron_polaron_mass_m_e": 0.58, "hole_frohlich_coupling": 2.99, "hole_polaron_binding_meV": 65, "hole_polaron_mass_m_e": 0.82, "mean_longitudinal_polar_phonon_meV": 21}, "structure": {"cell": {"a": 6.363}, "sites": [["Tl", "4a", 0, 0, 0], ["Cl", "4b", 0.5, 0.5, 0.5]], "relaxed_in": "r²SCAN+rVV10", "starting_structure": "a calculated one from the Materials Project"}, "ground_state": {"method": "r²SCAN+rVV10", "program": "dft", "energy_above_hull_meV_per_atom": 39, "magnetic_order": "none"}, "notes_on_the_results": {"notes": ["ε∞ is 4.20 and ε₀ is 16.2, and 1/ε∞ − 1/ε₀, as a mean over directions, is 0.177. The longitudinal polar modes that screen most lie at about 21 meV.", "Electrons, at L: the conductivity mass is 0.34, and α uses ⟨√m⟩² = 0.34. Summed over the polar modes, α is 2.63, and with a mean phonon of 21 meV the length √(ħ/2mω) is 23.3 Å. The polaron is bound by 56.6 meV, and its mass is 0.58.", "Holes, at L: the conductivity mass is 0.44, and α uses ⟨√m⟩² = 0.44. Summed over the polar modes, α is 2.99, and with a mean phonon of 21 meV the length √(ħ/2mω) is 20.5 Å. The polaron is bound by 64.8 meV, and its mass is 0.82.", "The remaining notes are on the crystal's structure and ground state.", "The crystal lies 39 meV per atom above another structure of this formula, a measured one (COD 9008794) in space group Pm-3m."]}, "run_times": {"this_property": ["r²SCAN+rVV10 finite-difference Γ-point phonons with their ground state (2 atoms, 6×6×6 k-mesh): 10 s on 4 vCPUs (Intel Xeon).", "r²SCAN DFPT permittivity and Born charges with their ground state (2 atoms, 6×6×6 k-mesh, further k-points of its own for the field's response): 12 s on 4 vCPUs (AMD EPYC).", "r²SCAN+rVV10 single point with band energies (2 atoms, 5×5×5 k-mesh, bands at 35 k-points): 4 s on 4 vCPUs (Intel Xeon).", "Together these used 1.7 vCPU-minutes."]}}